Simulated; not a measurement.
{"formula": "Li2(BH4)(NH2)", "space_group": "R-3", "property": "elastic stiffness", "method": {"name": "r²SCAN, from the stresses under strains of about 1% with the atoms relaxed, at 0 K", "program": "dft", "known_error": "In our tests of r²SCAN on semiconductors and insulators without moments, the bulk modulus was typically 6% from the measured one (167 crystals), and the shear modulus 4%, mostly too high (57)."}, "notes": ["The constants are the independent ones, in Voigt's notation, with x along a and y in the plane of a and b.", "The first three moduli are a polycrystal's, as Hill's means of Reuss's and Voigt's bounds, and they give the sound speeds and the Debye temperature. The hydrostatic bulk modulus is a single crystal's, in the limit of zero pressure. The minimum conductivity is Cahill's estimate of what vibrations alone would carry in the same solid fully disordered, at high temperature, and isn't the crystal's.", "An elastically stable crystal can still have unstable vibrations.", "The remaining notes are on the crystal's structure and ground state.", "The gap in r²SCAN is typically 20 to 30% too narrow, by our tests."], "values": {"bulk_modulus_GPa": 15.6, "shear_modulus_GPa": 8.4, "young_modulus_GPa": 21.4, "poisson_ratio": 0.27, "elastically_stable": true, "elastic_constants_GPa": {"C11": 36.1, "C12": 15.2, "C13": 8.7, "C33": 16.6, "C44": 7.5, "C14": -1.2, "C15": -0.8}, "density_g_per_cm3": 0.84, "hydrostatic_bulk_modulus_GPa": 14.1, "bulk_modulus_bounds_GPa": [14.1, 17.1], "shear_modulus_bounds_GPa": [8.0, 8.8], "universal_anisotropy_index": 0.7, "bulk_over_shear_modulus": 1.85, "young_moduli_along_x_y_z_GPa": [27.5, 27.5, 13.6], "linear_compressibilities_along_x_y_z_per_TPa": [11.3, 11.3, 48.4], "longitudinal_sound_speed_km_per_s": 5.65, "transverse_sound_speed_km_per_s": 3.17, "mean_sound_speed_km_per_s": 3.52, "debye_temperature_K": 508, "minimum_lattice_thermal_conductivity_W_per_m_K": 1.6}, "structure": {"cell": {"a": 14.282, "c": 8.998}, "sites": [["Li", "18f", 0.0316, 0.1483, 0.0831], ["Li", "18f", 0.0455, 0.6045, 0.8872], ["B", "18f", 0.0094, 0.4198, 0.844], ["N", "18f", 0.0292, 0.1566, 0.8537], ["H", "18f", 0.0082, 0.7249, 0.8898], ["H", "18f", 0.0096, 0.5253, 0.2412], ["H", "18f", 0.0141, 0.7568, 0.4412], ["H", "18f", 0.0366, 0.1309, 0.7508], ["H", "18f", 0.0679, 0.4745, 0.946], ["H", "18f", 0.0892, 0.2357, 0.8526]], "relaxed_in": "r²SCAN", "starting_structure": "a calculated one from the Materials Project"}, "ground_state": {"method": "r²SCAN", "program": "dft", "energy_above_hull_meV_per_atom": 17, "magnetic_order": "none"}, "run_times": {"this_property": ["r²SCAN relaxation in a fixed cell for the elastic constants, 5 runs (60 atoms, 32 k-points): from 14 s (3 steps) to 28 s (6 steps) on 16 vCPUs (AMD EPYC), summing to 1.9 min."]}}